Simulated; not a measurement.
{"formula": "CoPt6Al", "space_group": "P4/mmm", "property": "magnetic moments under pressure", "method": {"name": "r²SCAN, from cells of slightly less and more volume with the shape and atoms relaxed, at 0 K", "program": "dft", "known_error": "In our tests of r²SCAN on three strongly magnetic metals, the net moment's fall with pressure was within 12% of the measured one in two of them, but three times too small in YFe₂, and in 29 crystals whose d ln m/d ln V was 1 or more, another meta-GGA found no magnetic order in half, and typically differed by a factor of two in the rest."}, "notes": ["The values leave out spin–orbit coupling.", "The remaining notes are on the crystal's structure and ground state.", "r²SCAN puts the magnetic metals Cr, Fe and Co too low in energy beside many of their compounds, so one that has been made can seem unstable, most of all where that element is among its competing phases.", "r²SCAN can give a metal moments that are too large, or that the real one lacks, and can choose the wrong order."], "values": {"log_moment_slope_with_log_volume": 0.56, "hydrostatic_bulk_modulus_GPa": 245}, "structure": {"cell": {"a": 3.878, "c": 7.78}, "sites": [["Co", "1a", 0, 0, 0], ["Pt", "1c", 0.5, 0.5, 0], ["Pt", "1d", 0.5, 0.5, 0.5], ["Pt", "4i", 0, 0.5, 0.2494], ["Al", "1b", 0, 0, 0.5]], "relaxed_in": "r²SCAN", "starting_structure": "a calculated one from the Alexandria database"}, "ground_state": {"method": "r²SCAN", "program": "dft", "energy_above_hull_meV_per_atom": 20, "magnetic_order": "ferromagnetic"}, "notes_on_the_results": {"notes": ["With 2% less and more volume (steps of 0.02 in ln V), and the shape and atoms relaxed, in the same magnetic order, the pressure changes by +5.16 and −4.65 GPa, which is a bulk modulus of 245 GPa. Each 1% of volume changes a by 0.33% and c by 0.33%.", "The integral of the spin density's size, which is 0.48 μB per atom, changes by −1.12% when squeezed and by +1.13% when stretched, so d ln m/d ln V is 0.56. The net moment changes by −0.036 and +0.036 μB per formula unit."]}, "run_times": {"this_property": ["r²SCAN relaxation in a fixed cell, 7 runs (8 atoms, 810 k-points, spin-polarised): from 10 s (1 step) to 46 s (3 steps) on 16 vCPUs, summing to 3.1 min."]}}